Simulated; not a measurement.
{"formula": "SrRuO3", "space_group": "I4/mcm", "property": "dilute substitutional solute", "of": {"solute": "Cu"}, "method": {"name": "r²SCAN supercell, relaxed in a fixed cell and corrected for its strain", "program": "dft", "known_error": "In pure non-magnetic metals, plain r²SCAN missed 22 measured heats of solution by 0.13 eV on average and up to 0.5, 32 changes of volume by 0.6 Å³ and up to 3.8, with transition metals' the worst, and 18 bindings with a vacancy by 0.07 eV and up to 0.2, and all three heats at saturation were 0.3 to 0.7 eV too high; no compound was checked; no magnet was checked in this functional."}, "notes": ["One atom of Cu took the place of one of Ru or Sr or O in a ferromagnetic supercell of 60 atoms that repeats every 9.6 Å, and the atoms were relaxed in the fixed cell. Each of four unlike sites was calculated.", "An element's sites are numbered in the order in which the structure lists them.", "The remaining notes are on the crystal's structure and ground state.", "A real form can lie above another if it is made at high pressure or temperature. DFT can also misrank two forms, as r²SCAN puts rutile above anatase, and hcp Co above bcc.", "Without a U, r²SCAN can turn an insulating oxide or halide with moments into a metal.", "r²SCAN can give a metal moments that are too large, or that the real one lacks, and can choose the wrong order."], "caution": "The crystal's structure or ground state is in some doubt; see the notes after the results.", "values": {"replaces": "Ru", "heat_of_solution_from_its_element_eV": -0.56, "chemical_potential_of_the_replaced_atom_for_that_heat_from_its_element_eV": -1.12, "heat_of_solution_at_saturation_eV": -0.32, "change_of_volume_Å3_per_solute_atom": 1.6, "solute_moment_μB": 0.4}, "structure": {"cell": {"a": 5.519, "c": 7.965}, "sites": [["Sr", "4b", 0, 0.5, 0.25], ["Ru", "4c", 0, 0, 0], ["O", "4a", 0, 0, 0.25], ["O", "8h", 0.2059, 0.7059, 0]], "relaxed_in": "r²SCAN", "starting_structure": "a calculated one from the Materials Project"}, "ground_state": {"method": "r²SCAN", "program": "dft", "energy_above_hull_meV_per_atom": 6, "magnetic_order": "ferromagnetic"}, "notes_on_the_results": {"notes": ["Its heat of solution on Ru is −0.56 eV, counted from fcc Cu (space group Fm-3m), so dissolving it gives off heat. That is for the growth of the host that favours the solute most, with a chemical potential, counted from the element at 0 K, of −1.12 eV for Ru, in equilibrium with solid Sr₅Ru₄O₁₅ (structure by analogy). The heat would be 1.22 eV on Sr, 4.08 eV on O1 and 4.24 eV on O2, in the growth that favours each. So those differences needn't be site preferences. The Cu prefers the site of Ru to that of Sr by 1.78 eV where the host is grown poorest in Ru or Sr, and the site of Ru to that of Sr by 1.63 eV where it is poorest in O. At saturation the heat on Ru is −0.32 eV, with chemical potentials, counted from the elements at 0 K, of −0.24 eV for Cu and −1.12 eV for Ru, in equilibrium with solid Sr₅Ru₄O₁₅ (structure by analogy), solid CuO from the Materials Project and solid Sr₄Ru₂O₉ from the Materials Project. That heat depends on how stable solid Sr₅Ru₄O₁₅ really is, for which only a predicted structure was used. With little or no cost even then, it may dissolve far beyond the dilute limit, or form a compound that isn't listed.", "With the Cu on Ru, relaxing moves the nearest atoms: 6 O by 0.07 Å outwards on average. The Cu stays on the site, and as nearest neighbours has 6 O at 2.03 to 2.12 Å. By the cell's stress and the host's bulk modulus, each atom of Cu would swell the crystal by 1.6 Å³, or 13% of a mean atom's volume. The solute is set against the supercell relaxed without it, which lies 0.08 eV under the undistorted crystal. The Cu has a moment of 0.42 μB, along the host's. It changes the crystal's net moment by +0.90 μB.", "On Sr the Cu would change the volume by −7.2 Å³, has a moment of 0.25 μB along the host's, and has 12 O at 2.09 to 3.27 Å and 2 Ru at 3.01 Å. On O1 it would change the volume by +12.2 Å³, ends 0.98 Å off the site, has next to no moment, and has 2 O at 1.93 Å and 2 Ru at 2.29 Å.", "With the Cu on O2, a check fails. One Sr lies 6.2 Å away, about as far as the supercell reaches, yet its bond to one O, which is 4.6 Å from the defect, goes from 3.03 to 2.73 Å. So the distortion may be that of the defect and its copies together, and a lone one's may differ. That bears only on a much dearer site's figure.", "No site between the atoms was calculated. Each cell was relaxed again after the Cu had been pushed 0.3 Å off its place, so that no symmetry could hold it. That gained no more than 0.02 eV. A lower form may still have been missed. Zero-point motion and the entropy of vibrations are left out.", "The remaining notes are on the crystal's structure and ground state.", "The crystal lies 6 meV per atom above another structure of this formula, one from the Materials Project in space group Pnma.", "The Ru ions lie on a symmetry axis and, by a rough count from the net moment, may have their d level partly filled, and no run started from a Jahn–Teller distortion that alternates from ion to ion. So r²SCAN could have missed a gap that needs such a distortion, or an order of the orbitals or charges.", "The ground state leaves out spin–orbit coupling, which is strong on Ru, and can change or remove the moments, and with them the order and any gap."]}, "run_times": {"this_property": ["Choice of a supercell: 2 s on 16 vCPUs (AMD EPYC).", "r²SCAN single point, 18 runs (spin-polarised): from 26 s (10 atoms, 1,296 k-points) to 13 min (60 atoms, 216 k-points) on 16 vCPUs (AMD EPYC), summing to 85 min.", "r²SCAN single point (60 atoms, 216 k-points, spin-polarised): 8.5 min on 32 vCPUs (AMD EPYC).", "r²SCAN relaxation in a fixed cell, 13 runs (60 atoms, 3×3×3 k-mesh, spin-polarised): from 76 s (5 steps) to 7.8 min (8 steps) on 16 vCPUs, summing to 41 min.", "Together these used 38 vCPU-hours.", "Its runs, timed or not, include those on the perfect crystal, but not any shared ones behind its elements' energies and its competing phases."]}}